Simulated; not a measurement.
{"formula": "CuC2N3", "space_group": "Cmcm", "property": "Bader charges", "method": {"name": "r²SCAN+rVV10, with Bader's analysis of the density", "program": "our DFT code", "known_error": "In our tests on over 100 crystals, our DFT code's and VASP's mean charges of an element differed by 0.01 e in the median, and by about 0.3 e at most, in perchlorates, where our DFT code's match a calculation with all the electrons."}, "notes": ["Sites are numbered by element in the order of the structure's list, and are given only where an element's atoms differ by 0.05 e or more.", "A Bader charge is not an oxidation state: in a salt it's usually smaller, and in an alloy it also counts how the atoms share the space.", "Our own script averages the atoms' charges, and gives any maximum of the density on a bond between two like atoms of a non-metal or metalloid to those atoms.", "The remaining notes are on the crystal's structure and ground state.", "The gap in r²SCAN+rVV10 is typically 20 to 30% too narrow, by our tests."], "structure": {"cell": {"a": 3.37, "b": 5.791, "c": 15.611}, "sites": [["Cu", "4a", 0, 0, 0], ["C", "8f", 0, 0.1842, 0.1767], ["N", "4c", 0, 0.2846, 0.25], ["N", "8f", 0, 0.1196, 0.1059]], "relaxed_in": "r²SCAN+rVV10", "starting_structure": "a calculated one from the Materials Cloud three-dimensional crystals database, as copied in the data set Massive Atomic Diversity"}, "values": {"mean_charges_e": {"Cu": 0.73, "C": 1.84, "N": -1.47}, "charges_of_unlike_sites_e": {"N1": -1.52, "N2": -1.44}, "mean_basin_volumes_Å3": {"Cu": 16.1, "C": 6.1, "N": 16.0}}, "ground_state": {"method": "r²SCAN+rVV10", "program": "our DFT code", "energy_above_hull_meV_per_atom": 346, "magnetic_order": "none"}, "run_times": {"this_property": ["Our DFT code, r²SCAN+rVV10 single point with Bader charges (12 atoms, 288 k-points): 30 s on 4 vCPUs (Intel Xeon)."]}}